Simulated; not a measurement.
{"material": "amorphous SiO₂/largely crystalline HfO₂ with an oxide layer of Be, at 3.6×10¹⁴ cations/cm²", "family": "thinner and thicker dipole layers between amorphous silica and largely crystalline hafnia", "design": {"dopant": "Be", "codopant": null, "share": 50, "cations": 4}, "added_cations_1e14_per_cm2": {"Be": 3.63}, "method": "Learned potentials made this structure. NEP89 quenched the two films, and PET-MAD relaxed them, and then, with every mass set to 25 u, melted the middle of the stack at 5000 K, held it at 3200 K for 4.5 ps, cooled it to 1400 K in 9 ps and then to 100 K, and relaxed it. r²SCAN at 500 eV (PAW, Γ point, dipole correction) then relaxed it for up to 12 steps, towards 0.12 eV/Å. Atoms tagged 0 stayed where the potentials put them, and those tagged 2 moved as one body. The undoped stacks' and crystalline oxides' values were calculated beforehand in the DFT code, with the same PAW files. A threshold shift is the vacuum step of a blank, which is the same stack with a layer of HfO₂, less this stack's. The blank's layer has as many cations as this one. What HSE06 adds to the blank is taken from a blank with eight. No cell was tested for whether bonds still join the silica to the hafnia.", "check_against_measurements": "At this dose the method failed its check. With La, Al and Y, mean shifts from the blank were 0.165 V off, where predicting no shift gives 0.166, though the three came out in the measured order. From the stack with no layer, which wasn't the check's zero, they were 0.05 V off. The measured values were interpolated or scaled from other doses, and the other elements and quantities are unchecked at this one. No measured shift was compared for Be.", "limits": "There is no silicon channel, gate metal or fixed charge, and the layer was put at the interface by hand. The potentials have no explicit long-range electrostatics. PET-MAD's energies favour large dipoles more than r²SCAN's do, so it probably exaggerates differences between layers. The slab's free faces can set its gap. The melt's height is fixed by an assumed volume for each oxide, which the added thickness mostly repeats.", "note": "This is one small glass. Its step scatters from glass to glass by 0.6 to 1.2 V, depending on the layer, so only the mean of many is a prediction. A state's shares are as the DFT code divides it among the atoms, and another division would give other shares.", "zero_of_the_shifts": "The blank only adds HfO₂ to HfO₂, which should shift nothing, yet its vacuum step lies 0.21 ± 0.05 V from that of the stack with no layer, for an unknown cause. So the zero of these shifts is unsure by about that much, and those from the blank were mostly more negative than the measured ones.", "threshold_shift_of_all_cells_V": {"mean": 0.007, "standard_error": 0.064, "cells": 128, "mean_from_the_stack_with_no_layer": 0.22}, "r2SCAN": {"vacuum_step_hafnia_less_silica_eV": -1.383, "slab_gap_eV": 4.221, "highest_filled_state_shares": {"O": 0.96, "Si": 0.0, "Hf": 0.04, "Be": 0.0}, "lowest_empty_state_shares": {"O": 0.36, "Si": 0.0, "Hf": 0.63, "Be": 0.01}, "threshold_shift_V": 0.003, "largest_force_left_eV_per_angstrom": 0.07, "dopants": {"Be": {"effective_coordination_number": 3.29, "oxygen_bond_angstrom": 1.604, "share_of_its_oxygens_on_Si": 0.36, "share_of_its_oxygens_on_Hf": 0.64}}, "Si_O_Si_bridges": 41, "oxygens_on_one_Si": 14, "O_O_bonds": 0}, "structure_from_the_learned_potentials": {"cell_angstrom": [10.5, 10.5, 27.0], "elements": "O O Si O O O O O O O Si O O O Si Si O O Si Si O O Si Si O O Si O Si Si O Si Si Si Si Si O Si Si O Si O Si O O O O O Si O O O O O O Si O O O O O O O Si O O Si O O O O O Hf O O Hf O O O O O Hf Hf Hf O Hf O O O O Hf O O O Hf O O Hf Hf O O O O O O O Hf O O O Hf Hf Hf O O O O O O O O Hf O O O Hf Hf Hf O Hf O Hf O O Hf O O O O Hf Hf Hf O O Be Be O Be O Be O O", "tags": "01011101001011010000100101111100011100000000010100001111011111011111100021121221221111222221221111221121121221112112212122112112122221121122122111111111", "positions_angstrom": [[8.918, 8.432, 8.259], [1.608, 4.515, 11.95], [9.775, 1.052, 7.025], [7.829, 10.214, 10.06], [9.679, 8.466, 10.861], [5.587, 0.773, 11.06], [4.837, 8.443, 7.857], [7.522, 5.21, 16.0], [6.283, 1.078, 8.473], [0.777, 1.049, 6.438], [6.458, 6.434, 10.752], [5.702, 6.305, 5.429], [1.042, 9.655, 9.761], [5.114, 6.47, 9.846], [7.134, 6.383, 6.301], [0.778, 8.241, 10.64], [3.78, 4.45, 5.174], [2.109, 9.531, 5.313], [1.842, 8.138, 6.154], [5.511, 2.351, 7.827], [2.867, 7.724, 17.521], [2.535, 3.349, 7.127], [4.111, 5.93, 5.824], [8.379, 3.926, 10.382], [6.579, 3.515, 7.604], [1.092, 10.42, 13.243], [0.71, 0.774, 9.688], [0.895, 6.614, 10.249], [2.388, 9.492, 12.927], [8.467, 8.732, 9.803], [4.159, 5.885, 7.448], [8.142, 3.76, 7.327], [2.794, 3.078, 8.697], [3.076, 3.956, 12.326], [0.918, 4.973, 10.56], [7.608, 5.177, 14.386], [8.94, 2.442, 6.726], [2.239, 0.499, 6.011], [9.228, 8.556, 6.668], [8.087, 7.658, 5.899], [5.133, 6.892, 8.292], [8.111, 5.044, 6.301], [3.501, 2.99, 5.863], [4.367, 2.756, 8.896], [4.866, 2.257, 6.353], [0.235, 1.286, 11.176], [2.849, 6.98, 5.506], [7.262, 5.028, 10.885], [3.508, 9.333, 8.186], [3.264, 0.193, 7.292], [6.653, 6.576, 7.843], [2.259, 8.384, 7.723], [7.377, 7.64, 10.245], [0.713, 2.458, 13.694], [3.746, 9.961, 16.984], [6.867, 1.028, 10.042], [0.204, 7.961, 6.211], [1.951, 4.287, 9.452], [3.626, 10.35, 12.258], [5.963, 6.967, 12.237], [7.686, 2.404, 10.544], [1.802, 8.358, 11.897], [8.663, 4.085, 8.837], [0.194, 1.172, 12.793], [3.705, 9.663, 9.711], [9.894, 4.359, 10.866], [6.761, 7.754, 13.466], [1.949, 1.722, 9.211], [6.095, 4.744, 13.972], [9.102, 10.183, 6.416], [2.8, 1.732, 5.08], [9.939, 0.973, 8.645], [10.436, 8.001, 21.493], [3.694, 6.232, 15.621], [5.299, 2.158, 16.469], [6.935, 2.753, 21.495], [1.263, 2.448, 17.64], [1.688, 4.046, 21.867], [3.435, 1.278, 20.106], [8.788, 5.267, 18.318], [10.434, 9.252, 19.909], [3.436, 2.752, 21.493], [3.666, 1.376, 17.495], [10.43, 4.171, 17.828], [2.923, 8.776, 14.268], [7.101, 6.175, 17.617], [8.686, 1.607, 21.92], [3.435, 6.529, 20.108], [6.937, 6.528, 20.107], [8.684, 9.296, 21.867], [8.686, 5.416, 20.395], [8.494, 0.25, 18.201], [10.436, 6.53, 20.104], [1.684, 1.605, 21.918], [7.255, 0.531, 14.106], [7.25, 9.243, 13.246], [7.013, 10.385, 16.043], [10.493, 0.889, 17.635], [3.436, 8.002, 21.494], [5.185, 1.606, 21.919], [1.522, 5.346, 18.277], [0.282, 4.107, 15.798], [10.435, 1.279, 20.107], [5.511, 0.552, 18.31], [3.134, 4.19, 14.004], [5.186, 6.856, 21.919], [6.956, 9.233, 17.768], [6.935, 9.251, 19.911], [10.435, 4.003, 19.913], [8.704, 4.18, 13.815], [9.509, 2.722, 14.92], [2.072, 3.179, 15.364], [6.937, 8.001, 21.494], [8.217, 7.819, 17.644], [3.252, 3.812, 16.794], [5.181, 4.046, 21.868], [8.682, 4.048, 21.869], [7.922, 6.725, 13.906], [6.936, 1.279, 20.107], [5.257, 5.456, 18.268], [8.688, 6.855, 21.92], [5.185, 0.165, 20.394], [10.308, 0.936, 15.763], [1.755, 10.445, 18.275], [3.435, 4.002, 19.909], [4.553, 5.839, 13.749], [7.158, 1.696, 17.206], [1.684, 0.166, 20.392], [5.685, 7.852, 17.148], [5.185, 5.416, 20.395], [5.185, 9.296, 21.868], [8.684, 0.167, 20.394], [6.935, 4.001, 19.911], [5.473, 7.669, 14.461], [3.386, 5.665, 17.555], [1.684, 9.296, 21.865], [3.177, 1.512, 15.451], [9.051, 2.632, 17.401], [3.436, 9.25, 19.91], [10.436, 2.752, 21.495], [3.993, 8.281, 15.889], [1.685, 5.416, 20.395], [1.684, 6.856, 21.919], [4.082, 5.167, 11.958], [4.7, 1.777, 15.075], [4.51, 1.308, 12.406], [3.557, 2.48, 12.042], [2.85, 9.164, 18.189], [9.095, 1.172, 13.321], [4.322, 10.305, 10.856], [7.603, 2.177, 15.305], [5.418, 1.29, 13.786]]}, "structure_after_r2SCAN": {"cell_angstrom": [10.5, 10.5, 27.0], "elements": "O O Si O O O O O O O Si O O O Si Si O O Si Si O O Si Si O O Si O Si Si O Si Si Si Si Si O Si Si O Si O Si O O O O O Si O O O O O O Si O O O O O O O Si O O Si O O O O O Hf O O Hf O O O O O Hf Hf Hf O Hf O O O O Hf O O O Hf O O Hf Hf O O O O O O O Hf O O O Hf Hf Hf O O O O O O O O Hf O O O Hf Hf Hf O Hf O Hf O O Hf O O O O Hf Hf Hf O O Be Be O Be O Be O O", "tags": "01011101001011010000100101111100011100000000010100001111011111011111100021121221221111222221221111221121121221112112212122112112122221121122122111111111", "positions_angstrom": [[8.918, 8.432, 8.259], [1.706, 4.542, 11.945], [9.775, 1.052, 7.025], [7.859, 10.229, 10.052], [9.703, 8.476, 10.865], [5.62, 0.79, 11.05], [4.837, 8.443, 7.857], [7.738, 5.349, 15.978], [6.283, 1.078, 8.473], [0.777, 1.049, 6.438], [6.492, 6.444, 10.742], [5.702, 6.305, 5.429], [1.058, 9.666, 9.767], [5.138, 6.478, 9.849], [7.134, 6.383, 6.301], [0.808, 8.26, 10.665], [3.78, 4.45, 5.174], [2.109, 9.531, 5.313], [1.842, 8.138, 6.154], [5.511, 2.351, 7.827], [3.096, 7.773, 17.546], [2.535, 3.349, 7.127], [4.111, 5.93, 5.824], [8.42, 3.936, 10.388], [6.579, 3.515, 7.604], [1.212, 10.462, 13.275], [0.72, 0.781, 9.686], [0.937, 6.633, 10.278], [2.478, 9.5, 12.946], [8.493, 8.746, 9.803], [4.159, 5.885, 7.448], [8.142, 3.76, 7.327], [2.794, 3.078, 8.697], [3.169, 3.979, 12.351], [0.97, 4.99, 10.574], [7.778, 5.273, 14.364], [8.94, 2.442, 6.726], [2.239, 0.499, 6.011], [9.228, 8.556, 6.668], [8.087, 7.658, 5.899], [5.133, 6.892, 8.292], [8.111, 5.044, 6.301], [3.501, 2.99, 5.863], [4.367, 2.756, 8.896], [4.866, 2.257, 6.353], [0.293, 1.295, 11.186], [2.849, 6.98, 5.506], [7.31, 5.047, 10.892], [3.508, 9.333, 8.186], [3.264, 0.193, 7.292], [6.653, 6.576, 7.843], [2.259, 8.384, 7.723], [7.4, 7.655, 10.23], [0.858, 2.508, 13.677], [3.986, 9.998, 16.986], [6.896, 1.042, 10.035], [0.204, 7.961, 6.211], [1.972, 4.301, 9.443], [3.712, 10.35, 12.269], [6.027, 7.006, 12.23], [7.72, 2.412, 10.549], [1.838, 8.39, 11.918], [8.663, 4.085, 8.837], [0.324, 1.213, 12.803], [3.716, 9.684, 9.707], [9.947, 4.361, 10.856], [6.87, 7.816, 13.418], [1.95, 1.73, 9.201], [6.261, 4.806, 13.992], [9.102, 10.183, 6.416], [2.8, 1.732, 5.08], [9.939, 0.973, 8.645], [10.673, 8.059, 21.501], [3.886, 6.27, 15.641], [5.503, 2.199, 16.47], [7.172, 2.811, 21.503], [1.464, 2.514, 17.66], [1.925, 4.104, 21.875], [3.672, 1.336, 20.114], [9.007, 5.323, 18.323], [10.671, 9.31, 19.917], [3.673, 2.809, 21.501], [3.886, 1.401, 17.51], [10.645, 4.234, 17.834], [3.044, 8.778, 14.276], [7.327, 6.251, 17.63], [8.923, 1.665, 21.928], [3.672, 6.586, 20.116], [7.174, 6.586, 20.115], [8.921, 9.354, 21.875], [8.923, 5.473, 20.402], [8.717, 0.311, 18.2], [10.674, 6.588, 20.112], [1.922, 1.663, 21.926], [7.404, 0.589, 14.109], [7.33, 9.319, 13.203], [7.229, 10.433, 16.034], [10.713, 0.938, 17.64], [3.673, 8.06, 21.502], [5.422, 1.663, 21.927], [1.745, 5.396, 18.287], [0.465, 4.161, 15.808], [10.672, 1.337, 20.115], [5.736, 0.618, 18.322], [3.24, 4.241, 14.026], [5.423, 6.913, 21.927], [7.173, 9.294, 17.767], [7.172, 9.309, 19.919], [10.672, 4.06, 19.921], [8.877, 4.263, 13.815], [9.678, 2.808, 14.92], [2.234, 3.188, 15.402], [7.174, 8.058, 21.502], [8.442, 7.89, 17.694], [3.452, 3.852, 16.788], [5.418, 4.104, 21.876], [8.919, 4.106, 21.877], [8.058, 6.802, 13.82], [7.173, 1.336, 20.115], [5.485, 5.521, 18.275], [8.925, 6.913, 21.928], [5.422, 0.223, 20.402], [10.562, 1.047, 15.776], [2.008, 10.517, 18.278], [3.672, 4.06, 19.917], [4.694, 5.861, 13.756], [7.37, 1.752, 17.206], [1.921, 0.224, 20.4], [5.91, 7.917, 17.138], [5.422, 5.474, 20.403], [5.422, 9.354, 21.876], [8.921, 0.225, 20.402], [7.172, 4.059, 19.919], [5.626, 7.711, 14.461], [3.607, 5.7, 17.566], [1.921, 9.354, 21.873], [3.366, 1.542, 15.478], [9.251, 2.692, 17.403], [3.673, 9.308, 19.918], [10.673, 2.81, 21.503], [4.176, 8.319, 15.885], [1.922, 5.474, 20.403], [1.921, 6.913, 21.927], [4.21, 5.155, 11.975], [4.872, 1.828, 15.089], [4.604, 1.316, 12.423], [3.631, 2.49, 12.094], [3.099, 9.215, 18.194], [9.242, 1.206, 13.356], [4.361, 10.32, 10.847], [7.78, 2.235, 15.306], [5.553, 1.325, 13.789]]}, "run_times": ["melt and quench of 2 cells with the learned potential PET-MAD, 64 runs (152 atoms): 2,042 to 4,110 s each on 4 vCPUs (AMD EPYC, Intel Xeon).", "r²SCAN relaxation, 128 runs (152 atoms): 95 to 919 s each on 16 vCPUs (AMD EPYC, Intel Xeon).", "HSE06 single point, 4 runs (152 atoms): 384 to 696 s each on 16 vCPUs (AMD EPYC, Intel Xeon)."]}